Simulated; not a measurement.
{"formula": "ZrSn2O6", "space_group": "P-31m", "property": "Seebeck coefficient against doping and temperature", "of": {"carriers": "electrons"}, "method": {"name": "Boltzmann equation at a constant relaxation time, on r²SCAN's bands with spin–orbit coupling", "program": "The DFT code and BoltzTraP2 26.3.1", "known_error": "In our only tests with gaps over 1 eV in r²SCAN, on three oxides and TiCoSb, whose gaps reach 2.2 eV, it fell short of all 14 measured coefficients, typically by a third."}, "notes": ["BoltzTraP2 interpolated the bands from 176 k-points that symmetry leaves distinct, and misses further points near the edges by about 1 meV.", "Each mass is that of one parabolic band with as many electrons and the same conductivity or Seebeck coefficient.", "The values without an axis are for grains of all orientations side by side.", "While one sign of carrier conducts, the coefficient depends on how the relaxation time changes with energy, and not on its length. The second set of values has scattering in proportion to the density of states, which in doped crystals missed measurements by more, nearly always falling short, and sometimes had the wrong sign.", "Doping only moves the Fermi level in the static crystal's bands, which is crude at 10²¹ per cm³. Phonon drag and polarons are left out, and whether the crystal can be so doped or so heated isn't calculated.", "The remaining notes are on the crystal's structure and ground state.", "The gap in r²SCAN is typically 20 to 30% too narrow, by our tests."], "values": {"net_doping_per_cm3": [1e+18, 1e+19, 1e+20, 1e+21], "seebeck_coefficient_microvolt_per_K": {"300 K": [-377, -189, -60, -78], "600 K": [-487, -295, -155, -125], "900 K": [-609, -415, -253, -161]}, "seebeck_coefficient_with_scattering_by_density_of_states_microvolt_per_K": {"300 K": [-325, -145, -28, 52], "600 K": [-417, -224, -61, 54], "900 K": [-488, -292, -113, 20]}, "seebeck_coefficient_by_axis_microvolt_per_K": {"a": {"300 K": [-376, -189, -60, -79], "600 K": [-488, -295, -156, -125], "900 K": [-610, -416, -253, -160]}, "c": {"300 K": [-377, -189, -61, -75], "600 K": [-487, -295, -153, -124], "900 K": [-608, -414, -252, -164]}}, "conductivity_over_relaxation_time_1e18_per_ohm_m_s": {"300 K": [0.068, 0.67, 6.0, 33], "600 K": [0.061, 0.6, 5.2, 31], "900 K": [0.047, 0.46, 4.1, 28]}, "conductivity_over_relaxation_time_by_axis_1e18_per_ohm_m_s": {"a": {"300 K": [0.069, 0.68, 6.1, 34], "600 K": [0.062, 0.61, 5.3, 32], "900 K": [0.048, 0.47, 4.2, 29]}, "c": {"300 K": [0.065, 0.64, 5.8, 30], "600 K": [0.059, 0.58, 5.0, 29], "900 K": [0.044, 0.44, 3.9, 26]}}, "fermi_level_above_the_conduction_band_bottom_eV": {"300 K": [-0.05, 0.02, 0.18, 0.37], "600 K": [-0.15, -0.03, 0.14, 0.34], "900 K": [-0.31, -0.13, 0.07, 0.3]}, "conductivity_mass_in_electron_masses": {"300 K": [0.42, 0.42, 0.47, 0.86], "600 K": [0.46, 0.47, 0.54, 0.92], "900 K": [0.6, 0.61, 0.69, 1.0]}, "seebeck_mass_in_electron_masses": {"300 K": [0.4, 0.4, 0.44, 2.7], "600 K": [0.48, 0.49, 0.69, 2.4], "900 K": [0.82, 0.84, 1.1, 2.3]}, "highest_power_factor_over_relaxation_time_1e10_W_per_m_K2_s": {"300 K": 20, "600 K": 48, "900 K": 73}, "doping_at_that_power_factor_per_cm3": {"300 K": 1e+21, "600 K": 1e+21, "900 K": 1e+21}, "seebeck_coefficient_at_that_power_factor_microvolt_per_K": {"300 K": -78, "600 K": -125, "900 K": -161}, "with_a_coefficient_of_at_least_100_microvolt_per_K": {"highest_power_factor_over_relaxation_time_1e10_W_per_m_K2_s": {"300 K": 2.6}, "doping_at_that_power_factor_per_cm3": {"300 K": 2e+19}, "seebeck_coefficient_at_that_power_factor_microvolt_per_K": {"300 K": -130}}, "gap_of_these_bands_eV": 3.95}, "structure": {"cell": {"a": 5.266, "c": 4.579}, "sites": [["Zr", "1a", 0, 0, 0], ["Sn", "2d", "1/3", "2/3", 0.5], ["O", "6k", 0.3358, 0, 0.2594]], "relaxed_in": "r²SCAN", "starting_structure": "a calculated one from the Alexandria database"}, "ground_state": {"method": "r²SCAN", "program": "dft", "energy_above_hull_meV_per_atom": 99, "magnetic_order": "none"}, "notes_on_the_results": {"notes": ["The bands have a gap of 3.95 eV, against a gap of 3.95 eV without spin–orbit coupling.", "Within 0.3 eV of their bottom, the conduction bands have minima at Γ (one valley).", "The highest power factor is sought among the dopings of 10¹⁷ to 10²¹ per cm³ that give the coefficient the carriers' own sign, and leave the Fermi level within 0.5 eV of the gap. At 300, 600 and 900 K it is still rising at one of those limits. At 300 K its coefficient is under 100 μV/K in size, so the carriers' own conduction of heat would leave a poor thermoelectric."]}, "run_times": {"this_property": ["r²SCAN+SOC single point with band energies, 2 runs (9 atoms, 96 k-points): 8 s (bands at 52 k-points) and 15 s (bands at 141 k-points) on 16 vCPUs (AMD EPYC).", "r²SCAN+SOC single point with band energies (9 atoms, 96 k-points, bands at 15 k-points): 9 s on 4 vCPUs (AMD EPYC).", "BoltzTraP2, band interpolation and Boltzmann transport (9 atoms, 9 bands, 176 irreducible k-points): 7 s on 4 vCPUs (AMD EPYC).", "BoltzTraP2, band interpolation and search for valleys (9 atoms, 9 bands, 176 irreducible k-points): 4 s on 4 vCPUs (AMD EPYC).", "Together these used 7.5 vCPU-minutes."]}}